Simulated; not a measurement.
{"material": "amorphous Al₇₈Si₂₂ oxide", "family": "silicate glasses and oxynitrides", "design": {"base": "Al", "second": "Si", "second_percent": 22, "third": null, "third_percent": 0, "fourth": null, "fourth_percent": 0, "nitrogen": 0}, "nominal_atomic_percent": {"Al": 29.89, "O": 61.69, "Si": 8.43}, "method": "One cell of this glass, which learned potentials quenched from the melt and DFT then relaxed. One cell's values scatter about the glass's. Springs kept the hot anions from pairing. So fast a quench leaves more disorder than a real glass has, and the composition may really crystallise or unmix. VASP then calculated the cells in r²SCAN+rVV10 at one k-point, without spin. A learned potential proposes how the ions follow a strain or a field, and directions in which it slides are pinned. That can leave one cell's modulus a fifth too high. The moduli are Voigt's averages, an upper bound. Neighbours are counted within 1.32 times the cation's usual distance to its three nearest anions, and their means are over the cations. The mean bond length averages each kind of bond's median. The formation energy is from the elements' crystals and molecules, with no correction. The electrons' responses are plain r²SCAN's. The spectrum is of independent electrons on a finer mesh, with the empty bands raised by HSE06's shift. Tauc's line is fitted where α is 30,000 to 200,000 per cm, and no gap is given where it ends well below the cells' lowest transitions. The index is at 633 nm, from ε∞ in a finite field, with that spectrum's dispersion.", "check_against_measurements": {"summary": "Against measurements on dense films and bulk glasses of oxides and oxynitrides, this method's mean error, and its root-mean-square error in a change, were: density 1% low and 5% (45 cases); Young's modulus 18% low and 21% (29 cases); index 1% high and 3% (34 cases); dielectric constant κ 3% low and 37% (76 cases); Tauc gap 13% low and 23% (31 cases, and 1 with no value). Over amorphous materials of all sorts, they were 1% high and 2% for 50 bond lengths, and 1% high and 13% for 53 coordination numbers. No formation energy or thermal conductivity was compared.", "properties": {"density": {"bar": "met", "least_change_taken_as_resolved": "12%"}, "Young's modulus": {"bar": "missed, with an error in a change of 21% (23% among films), against a bar of 11% and 64% for predicting no change", "least_change_taken_as_resolved": "26%"}, "refractive index": {"bar": "missed, with an error in a change of 4.1% among films, against a bar of 3.5% and 19% for predicting no change", "least_change_taken_as_resolved": "7%"}, "dielectric constant κ": {"bar": "missed, with an error in a change of 37% (45% among films), against a bar of 15% and 90% for predicting no change", "least_change_taken_as_resolved": "45%"}, "Tauc gap": {"bar": "missed, with an error in a change of 23%, against a bar of 9% and 39% for predicting no change", "least_change_taken_as_resolved": "26%"}, "mean bond length": {"bar": "missed, with an error in a change of 2.7% among films, against a bar of 2% and 22% for predicting no change", "least_change_taken_as_resolved": "4%"}, "mean coordination number": {"bar": "missed, with an error in a change of 13% (15% among films), against a bar of 10% and 69% for predicting no change", "least_change_taken_as_resolved": "17%"}}}, "atoms_in_the_cell": {"Al": 30, "O": 63, "Si": 9}, "density_g_per_cm3": 3.073, "youngs_modulus_gpa": 158.929, "mean_coordination": 4.641, "mean_bond_length_angstrom": 1.795, "formation_energy_ev_per_atom": -3.142, "static_dielectric_constant": 7.365, "refractive_index": 1.646, "tauc_gap_ev": 6.03, "bulk_modulus_gpa": 113.574, "shear_modulus_gpa": 62.73, "electronic_dielectric_constant": 2.673, "hse06_gap_between_levels_at_gamma_ev": 5.672, "failures": [], "structure_from_the_learned_potential": {"cubic_cell_side_angstrom": 10.408, "positions_angstrom": {"Al": [[6.246, 2.301, 5.124], [0.122, 7.898, 1.838], [6.486, 7.452, 4.168], [9.209, 5.357, 9.946], [4.171, 8.479, 7.732], [3.414, 0.848, 5.953], [5.713, 4.799, 3.645], [1.288, 9.738, 7.349], [8.58, 0.077, 7.862], [3.209, 6.657, 2.594], [6.697, 4.335, 0.055], [0.47, 5.344, 2.768], [2.965, 5.307, 7.418], [8.316, 6.321, 7.038], [7.824, 2.686, 2.773], [5.549, 1.863, 0.585], [10.114, 0.663, 2.26], [6.913, 10.11, 3.231], [3.32, 0.367, 8.825], [2.258, 7.704, 9.725], [10.39, 4.824, 5.97], [1.224, 9.769, 4.268], [9.427, 8.347, 9.396], [0.561, 3.145, 1.495], [0.104, 1.286, 9.403], [7.731, 7.132, 1.683], [8.22, 3.21, 7.781], [3.34, 3.376, 3.397], [5.123, 2.925, 7.874], [8.388, 5.652, 3.923]], "O": [[1.074, 8.618, 5.612], [1.588, 7.906, 7.908], [1.537, 0.405, 8.862], [5.684, 2.93, 9.529], [5.016, 3.307, 4.331], [10.017, 5.071, 4.269], [5.181, 5.255, 0.098], [5.46, 6.035, 4.999], [5.238, 0.832, 5.662], [2.704, 2.306, 4.825], [9.289, 6.772, 2.591], [3.994, 5.089, 2.937], [5.234, 0.034, 2.877], [3.004, 10.085, 4.382], [6.623, 3.118, 1.476], [6.621, 6.135, 7.488], [6.932, 8.386, 2.661], [6.652, 2.819, 6.873], [2.987, 9.922, 1.841], [3.937, 1.642, 7.661], [3.06, 6.162, 9.007], [3.833, 1.114, 10.377], [2.24, 3.817, 8.015], [3.856, 2.229, 2.086], [2.586, 4.286, 0.183], [6.397, 9.113, 4.851], [6.695, 0.539, 0.512], [3.546, 8.926, 9.339], [9.994, 9.436, 7.895], [7.867, 6.776, 5.192], [0.413, 0.992, 4.052], [9.676, 0.468, 0.322], [8.851, 6.829, 8.761], [6.783, 6.064, 2.927], [7.216, 1.44, 3.915], [5.714, 9.166, 7.421], [8.384, 0.036, 2.236], [7.744, 5.781, 0.54], [9.99, 6.638, 6.453], [8.846, 4.557, 6.848], [3.179, 6.858, 0.826], [8.027, 9.651, 9.288], [7.49, 4.015, 3.962], [10.238, 4.777, 1.191], [1.379, 1.455, 1.539], [1.77, 5.812, 6.182], [4.135, 7.956, 3.302], [1.442, 6.826, 2.721], [1.598, 3.867, 2.843], [8.694, 8.45, 0.746], [9.494, 2.413, 2.234], [0.413, 9.383, 2.727], [0.634, 7.979, 0.054], [9.206, 1.705, 8.199], [1.45, 0.759, 6.23], [0.386, 5.238, 9.108], [3.174, 9.794, 7.081], [0.639, 2.824, 10.021], [7.654, 0.255, 6.463], [4.566, 4.514, 7.093], [8.124, 3.985, 9.365], [4.097, 6.919, 6.936], [0.367, 3.141, 5.865]], "Si": [[3.65, 5.515, 0.005], [6.233, 10.004, 6.179], [8.128, 10.145, 0.533], [1.118, 1.972, 5.176], [1.454, 4.09, 9.375], [1.025, 7.262, 6.514], [3.952, 9.559, 3.114], [2.954, 1.076, 1.378], [5.353, 5.91, 6.604]]}}, "structure_relaxed_by_dft": {"cubic_cell_side_angstrom": 10.38, "positions_angstrom": {"Al": [[6.232, 2.305, 5.113], [0.094, 7.889, 1.819], [6.44, 7.436, 4.142], [9.196, 5.342, 9.915], [4.162, 8.45, 7.71], [3.404, 0.852, 5.942], [5.69, 4.78, 3.624], [1.294, 9.708, 7.331], [8.563, 0.069, 7.833], [3.194, 6.644, 2.59], [6.688, 4.32, 0.056], [0.454, 5.345, 2.76], [2.956, 5.278, 7.393], [8.287, 6.315, 7.022], [7.804, 2.681, 2.773], [5.526, 1.863, 0.6], [10.092, 0.669, 2.252], [6.892, 10.088, 3.216], [3.32, 0.362, 8.804], [2.259, 7.68, 9.698], [10.352, 4.813, 5.961], [1.215, 9.743, 4.25], [9.415, 8.325, 9.368], [0.561, 3.147, 1.492], [0.111, 1.28, 9.379], [7.705, 7.107, 1.672], [8.206, 3.195, 7.758], [3.323, 3.37, 3.392], [5.11, 2.915, 7.86], [8.356, 5.643, 3.92]], "O": [[1.079, 8.594, 5.589], [1.594, 7.883, 7.885], [1.538, 0.398, 8.842], [5.668, 2.924, 9.515], [4.993, 3.3, 4.324], [9.98, 5.054, 4.26], [5.186, 5.256, 0.097], [5.433, 6.015, 4.975], [5.221, 0.835, 5.641], [2.688, 2.309, 4.818], [9.262, 6.745, 2.589], [3.977, 5.076, 2.922], [5.218, 0.048, 2.855], [2.994, 10.065, 4.366], [6.603, 3.119, 1.487], [6.597, 6.131, 7.479], [6.9, 8.368, 2.632], [6.639, 2.801, 6.862], [2.976, 9.881, 1.826], [3.929, 1.632, 7.642], [3.056, 6.138, 8.978], [3.829, 1.105, 10.353], [2.246, 3.783, 7.99], [3.849, 2.227, 2.081], [2.591, 4.266, 0.186], [6.369, 9.091, 4.824], [6.675, 0.539, 0.516], [3.542, 8.901, 9.317], [9.974, 9.399, 7.869], [7.83, 6.777, 5.182], [0.393, 0.99, 4.047], [9.66, 0.465, 0.327], [8.831, 6.81, 8.736], [6.758, 6.047, 2.916], [7.197, 1.437, 3.91], [5.707, 9.136, 7.4], [8.368, 0.036, 2.242], [7.733, 5.762, 0.536], [9.96, 6.625, 6.431], [8.802, 4.552, 6.825], [3.175, 6.847, 0.826], [8.013, 9.621, 9.267], [7.46, 4.004, 3.964], [10.225, 4.78, 1.169], [1.374, 1.453, 1.554], [1.763, 5.778, 6.154], [4.139, 7.93, 3.306], [1.431, 6.822, 2.715], [1.588, 3.868, 2.839], [8.696, 8.424, 0.756], [9.465, 2.418, 2.225], [0.411, 9.364, 2.713], [0.637, 7.953, 0.045], [9.189, 1.697, 8.177], [1.445, 0.753, 6.215], [0.391, 5.216, 9.059], [3.169, 9.762, 7.055], [0.641, 2.812, 10.005], [7.647, 0.245, 6.429], [4.561, 4.494, 7.074], [8.113, 3.963, 9.342], [4.074, 6.897, 6.903], [0.339, 3.126, 5.875]], "Si": [[3.652, 5.501, 0.009], [6.214, 9.981, 6.155], [8.109, 10.12, 0.539], [1.099, 1.97, 5.173], [1.459, 4.07, 9.347], [1.026, 7.238, 6.491], [3.945, 9.534, 3.105], [2.945, 1.07, 1.376], [5.337, 5.894, 6.582]]}}, "run_times": ["melt and quench on the learned potential PET-MAD-S 1.6, 6 runs (99 to 102 atoms): 2,827 to 8,168 s each on 4 vCPUs (AMD EPYC, Intel Xeon).", "r²SCAN+rVV10 relaxation in VASP, 6 runs (99 to 102 atoms): 148 to 324 s each on 16 vCPUs (AMD EPYC, Intel Xeon).", "r²SCAN response to a field in VASP, 4 runs (99 to 102 atoms): 338 to 561 s each on 16 vCPUs (Intel Xeon).", "r²SCAN+rVV10 force constants in VASP, 4 runs (99 to 102 atoms): 400 to 535 s each on 16 vCPUs (AMD EPYC, Intel Xeon).", "r²SCAN+rVV10 elastic constants in VASP, with no result: 936 s on 16 vCPUs (AMD EPYC).", "HSE06 levels in VASP, 4 runs (99 to 102 atoms): 76 to 144 s each on 16 vCPUs (AMD EPYC, Intel Xeon).", "r²SCAN optical spectrum in VASP, 4 runs (99 to 102 atoms): 220 to 470 s each on 16 vCPUs (AMD EPYC, Intel Xeon).", "r²SCAN+rVV10 elastic constants in VASP, 5 runs (99 to 102 atoms): 489 to 933 s each on 16 vCPUs (AMD EPYC, Intel Xeon)."]}